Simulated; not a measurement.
{"formula": "La2NiAu3", "space_group": "Pmm2", "property": "orbital make-up of the electronic states", "method": {"name": "r²SCAN, with Löwdin's projections of the states", "program": "our DFT code", "known_error": "In our tests on 61 crystals, our DFT code and VASP agreed within 0.05 eV on a centre and 1 point on a share nine times in ten, but another choice of orbitals often changes a share by 10 to 60% of itself, and typically moves a centre by 0.1 eV, or by 0.3 for an early metal's d and 0.7 for a metal's p."}, "notes": ["Our DFT code projects the states on free atoms' orbitals, made orthogonal by Löwdin's method, and our own script averages over energy, so counts and shares are approximate.", "A shell's centre is the mean energy of the middle 80% of its filled states, over all its element's atoms, and its marks are the means around their 10% and 90% points. Its count includes its share of the bonds, so a formally empty shell has one too.", "Energies are from the Fermi level, and states are counted down to −12 eV, or −17 for La 5d. A shell may have gaps between its marks, so its centre is a mean and needn't be a level. Weight in a distant band can pull a mark far out, and the centre too.", "Densities of states are of both spins, and are converged to about 5%, except beside narrow peaks and in dips. Those at the Fermi level are averaged over about 0.1 eV, so beside a steep edge they take in its tail.", "The rest of the states lies in shells that aren't named, such as most elements' outer s, or in no orbital, as between the atoms. Most metals' empty p shells aren't projected on, so their neighbours' counts and shares take in part of that weight.", "The d shell of La is wide enough to take in part of the neighbours' states, so its weight in the filled states and at the Fermi level can be too high.", "The f shell of La is empty in the free atom, so its count is mixed in from other states, and its weight in the filled states and at the Fermi level depends much on the projection.", "These states are calculated without spin–orbit coupling, which would split Au 5d."], "values": {"filled_shells": {"La 5d": {"electrons_per_atom": 2.2, "centre_eV": -2.72, "lower_mark_eV": -5.8, "upper_mark_eV": -0.2}, "La 4f": {"electrons_per_atom": 0.2, "centre_eV": -2.26, "lower_mark_eV": -5.4, "upper_mark_eV": -0.2}, "Ni 3d": {"electrons_per_atom": 8.9, "centre_eV": -1.36, "lower_mark_eV": -2.5, "upper_mark_eV": -0.8}, "Au 5d": {"electrons_per_atom": 9.6, "centre_eV": -4.88, "lower_mark_eV": -5.9, "upper_mark_eV": -3.6}}, "states_at_the_fermi_level_per_eV_per_atom": 0.72, "mean_states_per_eV_per_atom_in_ranges_from_the_fermi_level": {"−1.5 to 0 eV": 1.01, "−0.3 to 0 eV": 0.73, "0 to 0.3 eV": 0.73, "0 to 1.5 eV": 0.86}, "shares_at_the_fermi_level_percent": {"La 5d": 48, "Ni 3d": 13, "La 4f": 5, "Au 5d": 5, "the rest": 29}, "states_at_the_fermi_level_per_eV_per_atom_of_its_element": {"La 5d": 1.02, "La 4f": 0.11, "Ni 3d": 0.56, "Au 5d": 0.074}}, "structure": {"cell": {"a": 3.845, "b": 4.746, "c": 7.674}, "sites": [["La", "1a", 0, 0, 0], ["La", "1b", 0, 0.5, 0.4828], ["Ni", "1c", 0.5, 0, 0.2865], ["Au", "1c", 0.5, 0, 0.6227], ["Au", "1d", 0.5, 0.5, 0.1748], ["Au", "1d", 0.5, 0.5, 0.817]], "relaxed_in": "r²SCAN", "starting_structure": "a calculated one from the Alexandria database"}, "ground_state": {"method": "r²SCAN", "program": "our DFT code", "energy_above_hull_meV_per_atom": 44, "magnetic_order": "none"}, "notes_on_the_results": {"notes": ["Within 1.5 eV of the Fermi level the density of states, per eV and atom and averaged over about 0.1 eV, is highest (2.26) at the lower end of that range. Within 1.5 eV of the Fermi level it is lowest (0.42) at −0.45 eV."]}, "run_times": {"this_property": ["Our DFT code, r²SCAN single point with density of states (6 atoms, 360 k-points, 2,142-point k-mesh for the density of states): 30 s on 16 vCPUs (AMD EPYC)."]}}